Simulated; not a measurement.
{"formula": "La6BiSb2Se3", "space_group": "C2/m", "property": "Bader charges", "method": {"name": "r²SCAN+rVV10, with Bader's analysis of the density", "program": "our DFT code", "known_error": "In our tests on over 100 crystals, our DFT code's and VASP's mean charges of an element differed by 0.01 e in the median, and by about 0.3 e at most, in perchlorates, where our DFT code's match a calculation with all the electrons."}, "notes": ["A Bader charge is not an oxidation state: in a salt it's usually smaller, and in an alloy it also counts how the atoms share the space.", "Our own script averages the atoms' charges, and gives any maximum of the density on a bond between two like atoms of a non-metal or metalloid to those atoms.", "Electrons between the atoms, as in an electride, count as an atom's unless the density has a maximum there.", "The values leave out spin–orbit coupling."], "structure": {"cell": {"a": 19.464, "b": 4.485, "c": 8.921, "beta": 102.84}, "sites": [["La", "4i", 0.1646, 0, 0.5883], ["La", "4i", 0.1705, 0, 0.0793], ["La", "4i", 0.498, 0, 0.2603], ["Bi", "2a", 0, 0, 0], ["Sb", "4i", 0.3333, 0, 0.6669], ["Se", "2c", 0, 0, 0.5], ["Se", "4i", 0.3339, 0, 0.1667]], "relaxed_in": "r²SCAN+rVV10", "starting_structure": "a calculated one from the Alexandria database"}, "values": {"mean_charges_e": {"La": 1.56, "Bi": -1.58, "Sb": -1.69, "Se": -1.48}, "mean_basin_volumes_Å3": {"La": 24.2, "Bi": 44.1, "Sb": 43.0, "Se": 34.8}}, "ground_state": {"method": "r²SCAN+rVV10", "program": "our DFT code", "energy_above_hull_meV_per_atom": 10, "magnetic_order": "none"}, "run_times": {"this_property": ["Our DFT code, r²SCAN+rVV10 single point with Bader charges (12 atoms, 270 k-points): 16 s on 16 vCPUs (AMD EPYC)."]}}